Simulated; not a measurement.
{"formula": "CaCdSn2Se4", "space_group": "P2/m", "property": "point defect", "of": {"defect": "La on Ca's site"}, "method": {"name": "r²SCAN+rVV10 supercell at one k-point, searched from several starting structures in PBEsol, corrected for its size, and set against HSE06's band edges", "program": "VASP 6.6.1, with our DFT code for the band edges and the permittivity, and pydefect 0.10.1 for the correction", "known_error": "Twenty donors' levels were 0.15 eV from measured ones on average, but the seven deeper than 0.1 eV were 0.4 off and the worst 1.4; formation energies were 0.5 eV off for Schottky and Frenkel pairs, nearly all in halides, and a like calculation of neutral oxygen vacancies was 0.8 eV off; those tests had no host whose gap r²SCAN closes."}, "notes": ["Charges from +1 to −1 were calculated, in a supercell of 48 atoms whose images lie 11.0 Å apart. There, at one mean-value k-point, away from Γ, VASP relaxed ten defect structures with PBEsol, and then, with r²SCAN+rVV10, the best at each charge that the defect held. A relaxation stops, often at its first step in the second functional, once it is predicted to gain under 4 meV more in the first or 8 meV in the second, and that gain is counted. One that runs out of steps may have up to 50 meV left. The size correction (after Kumagai and Oba) uses a static permittivity of 91 to 124 by axis, from our DFT code's perturbation theory with r²SCAN. That functional gives this crystal next to no gap, so the permittivity is a rough one, from a coarse k-mesh that avoids the points of high symmetry, and with the response to a field in HSE06.", "The values leave out spin–orbit coupling."], "caution": "Some of these results are doubtful; see the notes after them.", "structure": {"cell": {"a": 7.232, "b": 4.174, "c": 7.271, "beta": 109.65}, "sites": [["Ca", "1a", 0, 0, 0], ["Cd", "1e", 0.5, 0.5, 0], ["Sn", "1f", 0, 0.5, 0.5], ["Sn", "1g", 0.5, 0, 0.5], ["Se", "2m", 0.2599, 0, 0.764], ["Se", "2n", 0.2494, 0.5, 0.2411]], "relaxed_in": "r²SCAN+rVV10", "starting_structure": "a calculated one from the Alexandria database"}, "values": {"host_band_gap_eV": 0.27, "stable_charges": [1, 0], "transition_levels": [{"charges": "+1/0", "above_valence_band_eV": 0.27, "below_conduction_band_eV": 0.0, "kind": "shallow donor"}], "formation_energy_with_fermi_level_at_valence_band_top_eV": {"+1": -0.04, "0": 0.24}, "formation_energy_with_fermi_level_in_mid_gap_eV": 0.1, "growth_for_these_energies": {"favours_the_defect": "most", "chemical_potentials_from_elements_at_0_K_eV": {"La": -4.46, "Ca": -3.72}, "in_equilibrium_with": ["the phases into which the crystal would decompose, in its place", "elemental Sn", "solid CaSe from the Materials Project", "solid SnSe from the Materials Project", "solid La₂Se₃ (structure by analogy)"]}}, "ground_state": {"method": "r²SCAN+rVV10", "program": "our DFT code", "energy_above_hull_meV_per_atom": 81, "magnetic_order": "none"}, "notes_on_the_results": {"notes": ["Aligned by the mean electrostatic potential, HSE06's valence-band top lies 0.16 eV below r²SCAN+rVV10's, and its conduction-band bottom 0.14 eV above r²SCAN+rVV10's, whose bands overlap by 0.03 eV with the supercell's settings. Since its bands meet or nearly do, r²SCAN+rVV10's edges needn't be the same states as HSE06's, so whatever rests on them is rough. Unless it is said below, a deep level stays put while those edges move, so its depth changes by that edge's shift.", "The level (+1/0) is shallow: no deeper state of its electron was found by a search that began in PBEsol, and a hydrogen-like model with a calculated band mass of 0.19 free-electron masses binds it by under 0.01 eV.", "At a charge of +1, it has 6 Se at 2.94 to 2.98 Å, where Ca had 6 Se at 2.93 Å.", "These energies put the crystal 81 meV per atom above its competing phases of other formulas, so it is taken as level with them, which narrows the chemical potentials' range or fixes them.", "Where La has a partly filled d or f shell, its levels are less sure, since r²SCAN misplaces such a shell. At a charge of −1 the extra electrons spread widely from each of the search's usual starting structures that settled in PBEsol, whose conduction band lies too low. So four distorted starting structures were relaxed again at a k-point where that band lies 0.08 eV higher. None gave a settled structure with those electrons localised in the gap. A DX centre isn't ruled out.", "With the Fermi level at the valence-band top, the formation energy is 2.57 eV at a charge of −1. By these runs that charge is never stable, and in a larger cell the defect may not keep it.", "With the Fermi level less than 0.04 eV above the valence-band top its energy is below zero, so it would form until it had pushed the Fermi level back. No growth is in equilibrium with so unstable a crystal. Its own atoms' chemical potentials are on average 0.08 eV higher than those that are used, and one element's may be many times that, which would shift the formation energies, but not the levels.", "With so narrow a gap in r²SCAN the bands are far from parabolic, so the band mass is rough, and so is a shallow level's depth. Only the nearest neighbours are listed, so longer bonds may be left out.", "The remaining notes are on the crystal's structure and ground state.", "The ground state's bands, in r²SCAN+rVV10, touch or overlap only slightly, and that functional can close a real gap."]}, "run_times": {"this_property": ["Our DFT code, r²SCAN single point, 2 runs (8 atoms): 12 s (48 k-points) and 30 s (200 k-points) on 4 vCPUs (Intel Xeon).", "Our DFT code, r²SCAN single point with band energies, 2 runs (8 atoms, 120 k-points): 12 s (bands at 193 k-points) and 49 s (bands at 951 k-points) on 16 vCPUs.", "Our DFT code, r²SCAN single point with band energies, 2 runs (8 atoms): 22 s (120 k-points, bands at 10 k-points) and 24 s (96 k-points, bands at 4 k-points) on 4 vCPUs (Intel Xeon).", "Our DFT code, HSE06 single point with band energies, 2 runs (8 atoms, 80 k-points): 1.9 min (bands at 2 k-points) and 3.8 min (bands at 5 k-points) on 16 vCPUs.", "Our DFT code, r²SCAN DFPT permittivity and Born charges with their ground state (8 atoms, 48 k-points): 2.9 min on 16 vCPUs (Intel Xeon).", "Our DFT code, HSE06 DFPT permittivity and Born charges with their ground state (8 atoms, 48 k-points): 14 min on 32 vCPUs (Intel Xeon).", "Our DFT code, r²SCAN DFPT Γ-point phonons with their ground state (8 atoms, 48 k-points): 8.3 min on 16 vCPUs (Intel Xeon).", "pydefect, finite-size charge corrections, 10 runs: 1 to 3 s each on 4 vCPUs (AMD EPYC), summing to 18 s.", "Its runs, timed or not, include those on the perfect crystal, and any on an element, but not those behind its hull of competing phases."]}}